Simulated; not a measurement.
{"formula": "C10H22O4", "space_group": "P2_1/c", "property": "Bader charges", "method": {"name": "r²SCAN+rVV10, with Bader's analysis of the density", "program": "our DFT code", "known_error": "In our tests on over 100 crystals, our DFT code's and VASP's mean charges of an element differed by 0.01 e in the median, and by about 0.3 e at most, in perchlorates, where our DFT code's match a calculation with all the electrons."}, "notes": ["Sites are numbered by element in the order of the structure's list, and are given only where an element's atoms differ by 0.05 e or more.", "A Bader charge is not an oxidation state: in a salt it's usually smaller, and in an alloy it also counts how the atoms share the space.", "Our own script averages the atoms' charges, and gives any maximum of the density on a bond between two like atoms of a non-metal or metalloid to those atoms.", "The remaining notes are on the crystal's structure and ground state.", "In a crystal of molecules, the gap in r²SCAN+rVV10 was typically 35 to 45% narrower than by G₀W₀ in our tests."], "structure": {"cell": {"a": 8.378, "b": 6.804, "c": 9.488, "beta": 101.62}, "sites": [["C", "4e", 0.0171, 0.1059, 0.4815], ["C", "4e", 0.1252, 0.7036, 0.1211], ["C", "4e", 0.2804, 0.721, 0.0632], ["C", "4e", 0.4197, 0.6844, 0.6697], ["C", "4e", 0.4177, 0.2054, 0.8771], ["H", "4e", 0.0188, 0.6261, 0.7379], ["H", "4e", 0.0673, 0.1496, 0.0985], ["H", "4e", 0.1209, 0.1074, 0.4266], ["H", "4e", 0.1512, 0.6157, 0.22], ["H", "4e", 0.2564, 0.6962, 0.462], ["H", "4e", 0.3172, 0.5729, 0.0377], ["H", "4e", 0.3182, 0.1392, 0.7997], ["H", "4e", 0.3916, 0.5296, 0.6834], ["H", "4e", 0.3875, 0.1393, 0.3857], ["H", "4e", 0.4279, 0.7474, 0.2757], ["H", "4e", 0.4208, 0.1382, 0.9823], ["O", "4e", 0.0598, 0.2087, 0.6142], ["O", "4e", 0.0734, 0.6053, 0.6569]], "relaxed_in": "r²SCAN+rVV10", "starting_structure": "a measured one from the Crystallography Open Database"}, "values": {"mean_charges_e": {"C": 0.21, "H": 0.12, "O": -1.2}, "charges_of_unlike_sites_e": {"C1": 0.52, "C2": 0.51, "C3": 0.02, "C4": 0.04, "C5": -0.02, "H1": 0.62, "H2": 0.64, "H3": 0.02, "H4": 0.02, "H5": 0.01, "H6": 0.0, "H7": 0.02, "H8": 0.01, "H9": -0.01, "H10": -0.01, "H11": 0.0}, "mean_basin_volumes_Å3": {"C": 7.7, "H": 5.7, "O": 15.5}}, "ground_state": {"method": "r²SCAN+rVV10", "program": "our DFT code", "energy_above_hull_meV_per_atom": 103, "magnetic_order": "none"}, "notes_on_the_results": {"notes": ["The remaining notes are on the crystal's structure and ground state.", "Its volume ends 6% smaller than in the measured structure from which it began. The calculation leaves out thermal and zero-point expansion."]}, "run_times": {"this_property": ["Our DFT code, r²SCAN+rVV10 single point with Bader charges (72 atoms, 80 k-points): 32 s on 16 vCPUs (Intel Xeon)."]}}